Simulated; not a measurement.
{"formula": "Sc3Ir4Al", "space_group": "Pmmm", "property": "surface energy and work function", "of": {"face": "(0 0 1)", "terminations": ["ScIr, with ScIr at 2.30 Å and IrAl at 4.45 Å beneath it as cut", "ScIr, with IrAl at 2.15 Å beneath it as cut"]}, "method": {"name": "r²SCAN on a slab", "program": "dft", "known_error": "In our r²SCAN tests, work functions were 0.2 eV too low on average and up to 0.7 (37 faces of 16 crystals), and five elements' mean surface energies within 21% of measurement; compounds' are untested."}, "notes": ["The surface stress is rough: in our test on one face of a metal, it went from 0.8 to 1.9 N/m with the mesh and the thickness.", "The cut breaks 28.3 Sc–Ir (2.78 to 2.81 Å), 14.1 Ir–Ir (3.22 Å) and 14.1 Sc–Sc (3.19 Å) bonds per nm², for the two new faces together.", "The slab's two sides differ, so its energy and stress are their means, and any pair of numbers is in the order of the terminations.", "The slab is bare and stoichiometric. A learned potential (PET-OMat) chose its cut and starting positions, from which r²SCAN relaxed it, with its middle held. A reconstruction may have been missed, and no other thickness was tried.", "The values leave out spin–orbit coupling."], "caution": "Some of these results are doubtful; see the notes after them.", "structure": {"cell": {"a": 3.178, "b": 4.454, "c": 8.899}, "sites": [["Sc", "1a", 0, 0, 0], ["Sc", "2r", 0, 0.5, 0.2562], ["Ir", "1f", 0.5, 0.5, 0], ["Ir", "1h", 0.5, 0.5, 0.5], ["Ir", "2s", 0.5, 0, 0.2611], ["Al", "1c", 0, 0, 0.5]], "relaxed_in": "r²SCAN", "starting_structure": "a calculated one from the Alexandria database", "slab": {"atoms": 16, "thickness_A": 17.8, "surface_cell": {"a": 3.18, "b": 4.45, "gamma": 90.0}}}, "values": {"mean_surface_energy_J_per_m2": 2.13, "work_function_eV": [4.28, 4.16], "mean_tensile_surface_stress_averaged_over_directions_N_per_m": 3.0, "outer_atoms_move_out_from_slab_middle_A": [{"Sc": 0.12, "Ir": -0.13}, {"Ir": -0.2, "Sc": 0.1}]}, "ground_state": {"method": "r²SCAN", "program": "dft", "energy_above_hull_meV_per_atom": 26, "magnetic_order": "none"}, "notes_on_the_results": {"notes": ["The final run, on a finer mesh than the relaxation's, leaves forces of up to 0.08 eV/Å, so the moves are rough."]}, "run_times": {"this_property": ["The learned potential PET-OMat, first guess at the structure, which DFT may not use (8 atoms): 12 s on 4 vCPUs (Intel Xeon).", "The learned potential PET-OMat, screening and relaxations of candidate slabs, 4 runs (at most 112 atoms): from 23 s (1 face) to 3.0 min (12 faces) on 16 vCPUs, summing to 4.8 min.", "r²SCAN relaxation in a fixed cell, 4 runs (cell with vacuum): from 59 s (16 atoms, 108 k-points, 5 steps) to 7.1 min (48 atoms, 24 k-points, 6 steps) on 16 vCPUs (Intel Xeon), summing to 12 min.", "r²SCAN single point, 6 runs: from 35 s (8 atoms, 1,734 k-points) to 4.1 min (48 atoms, 54 k-points, cell with vacuum) on 16 vCPUs (Intel Xeon), summing to 11 min.", "r²SCAN single point, 3 runs: from 26 s (8 atoms, 1,785 k-points) to 50 s (24 atoms, 119 k-points, cell with vacuum) on 4 vCPUs, summing to 1.9 min.", "r²SCAN relaxation in a fixed cell (24 atoms, 60 k-points, cell with vacuum, 4 steps): 4 s on one H100 GPU.", "Together these used 7.5 vCPU-hours and 4 s of an H100.", "These runs were for 5 cuts of its faces together."]}}